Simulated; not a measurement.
{"formula": "AuAsS", "space_group": "Pca2_1", "property": "point defect", "of": {"defect": "Br on S's site"}, "method": {"name": "HSE06 supercell at one k-point, with the atoms held where r²SCAN+rVV10 left them after a search in PBEsol, and corrected for its size", "program": "VASP 6.6.1, with our DFT code for the band gap and the permittivities, and pydefect 0.10.1 for the correction", "known_error": "Twenty donors' levels were 0.13 eV from measured ones on average, but the eight deeper than 0.1 eV were 0.3 off and the worst 1.2."}, "notes": ["Charges from +1 to −1 were calculated, in a supercell of 48 atoms whose images lie 11.3 Å apart. There, at one mean-value k-point, away from Γ, VASP relaxed eleven defect structures with PBEsol, and then, with r²SCAN+rVV10, the best at each charge that the defect held. A relaxation stops, often at its first step in the second functional, once it is predicted to gain under 4 meV more in the first or 8 meV in the second, and that gain is counted. One that runs out of steps may have up to 50 meV left. The size correction (after Kumagai and Oba) uses a static permittivity of 9 to 21 by axis.", "VASP then ran HSE06 on three of the defect's structures and on the perfect cell, with the atoms held. Those are the states that were stable in r²SCAN or might become so, and the hybrid hasn't tested any other charge. The valence-band top is the perfect cell's highest level, moved by r²SCAN's step from its k-point to the true top, and the gap of 0.8 eV is HSE06's by our DFT code. These values leave out spin–orbit coupling, which hardly changes the ground state's gap.", "Only the nearest neighbours are listed, so longer bonds may be left out."], "caution": "The crystal's structure or ground state is in some doubt; see the notes after the results.", "structure": {"cell": {"a": 7.948, "b": 5.825, "c": 5.666}, "sites": [["Au", "4a", 0.0016, 0.2494, 0], ["As", "4a", 0.0988, 0.1393, 0.4011], ["S", "4a", 0.0871, 0.6406, 0.1033]], "relaxed_in": "r²SCAN+rVV10", "starting_structure": "a calculated one from the Alexandria database"}, "values": {"host_band_gap_eV": 0.84, "stable_charges": [1, -1], "further_charges_may_be_stable": true, "transition_levels": [{"charges": "+1/-1", "above_valence_band_eV": 0.62, "below_conduction_band_eV": 0.22}]}, "ground_state": {"method": "r²SCAN+rVV10", "program": "our DFT code", "energy_above_hull_meV_per_atom": 5, "magnetic_order": "none"}, "notes_on_the_results": {"notes": ["As the Fermi level rises through the gap, the defect's charge goes from +1 to −1. (+1/−1) lies 0.62 eV above the valence-band top and 0.22 eV below the conduction-band bottom. It takes more than one electron at once, but there the charge 0 lies 0.06 eV higher, so near that a negative U isn't shown.", "Counting from the valence-band top, the study from r²SCAN+rVV10's energies, in the same gap, has (+1/0) at 0.56 eV; (0/−1) at 0.63 eV.", "At a charge of +1, it has 1 As at 2.49 Å and 2 Au at 2.63 to 2.68 Å, where S had 1 As at 2.27 Å and 2 Au at 2.44 Å. At a charge of −1, it has 1 As at 2.44 Å and 1 Au at 2.64 Å, where S had 1 As at 2.27 Å and 2 Au at 2.44 Å (of which 1 Au is now 3.39 Å away), and lies 0.6 Å off the site, and 2 Au atoms have moved 0.7 to 0.8 Å off their sites.", "The remaining notes are on the crystal's structure and ground state.", "At its size, the gap in r²SCAN+rVV10 is typically 20 to 40% too narrow, by our tests, and can be under half the real one."]}, "run_times": {"this_property": ["Our DFT code, r²SCAN single point, 2 runs (12 atoms): 13 s (36 k-points) and 23 s (150 k-points) on 4 vCPUs (AMD EPYC).", "Our DFT code, r²SCAN single point with band energies (12 atoms, 96 k-points, bands at 116 k-points): 12 s on 16 vCPUs (AMD EPYC).", "Our DFT code, r²SCAN single point with band energies, 6 runs (12 atoms): from 18 s (96 k-points, bands at 10 k-points) to 25 s (96 k-points, bands at 22 k-points) on 4 vCPUs (AMD EPYC), summing to 2.0 min.", "Our DFT code, HSE06 single point with band energies (12 atoms, 64 k-points, bands at 4 k-points): 2.4 min on 16 vCPUs (AMD EPYC).", "Our DFT code, r²SCAN DFPT Γ-point phonons, permittivity and Born charges with their ground state (12 atoms, 96 k-points, further k-points of its own for the field's response): 2.0 min on 16 vCPUs (AMD EPYC).", "pydefect, finite-size charge corrections, 12 runs: 2 to 4 s each on 4 vCPUs, summing to 27 s.", "Its runs, timed or not, include those on the perfect crystal, and the semilocal search for the defect's structures."]}}